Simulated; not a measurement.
{"subject": "A step of wet etching: the Si–Si bond of Si(SiH₃)₃–SiH₃, attacked in water by H₃O⁺ (hydrolysis), with 3 further water molecules", "context": "The cluster is a free molecule that stands for one site of silicon, with no lattice to hold it. The etchant is met in acid baths. Clusters and etchants are crossed systematically, so this needn't be a workable etch, and one step's rate isn't a film's etch rate.", "cluster_smiles": "[SiH3][Si:1]([SiH3])([SiH3])[SiH3:2]", "etchant_smiles": "[OH3+:3]", "numbered_atoms": "1 is the centre, 2 leaves it, and 3 or an atom like it attacks. Protons on N, O, S and halogens are free to move, so the names are of the starting forms.", "total_charge": 1, "method": {"search": "A learned potential (OrbMol-v2), with a correction for the solvent that we fitted to DFT, searched at random for the complexes, intermediates and saddles, with protons passing directly or by way of the other molecules. It kept only paths on which the named etchant breaks the named bond, though a water may bind the centre too, and which leave the cluster's other bonds whole. So an attack by another of the molecules, on another bond or on a capping group may be faster. Most of that search ran on a quicker network that we taught to copy the potential, which then refined the lowest. All structures are closed shells, so no path by way of radicals, or of the solid's own electrons and holes, was searched.", "structures_and_vibrations": "B3LYP-D4 in PySCF, in a C-PCM continuum of water with SMD's radii (but at least 2 Å for metals), then converged the lowest candidates, followed each saddle downhill to both its ends by relaxations in short steps, and gave the vibrations, by differences of its forces. Its basis is def2-SVP on H to F, and def2-TZVP on heavier atoms without the main groups' f functions, with diffuse functions on N, chalcogens and halogens. Every structure, vibration and energy here is from DFT or beyond. ", "energies": "Final energies are single points by PySCF, in the def2-TZVPD basis with density fitting, in SMD's continuum of water at 25 °C, with SMD18's radii for Br and I and at least 2 Å for each metal. Elements past Kr have def2's scalar-relativistic core potentials, and there is no other relativity, no spin–orbit coupling and no counterpoise correction. The second continuum is C-PCM, with 1.2 times the van der Waals radii (1.32 Å for H, and at least 2.4 Å for metals) and no surface tensions. The values in a vacuum are on the same structures. There most ions with two or more negative charges don't bind their last electrons, which only the basis holds in. CCSD(T) is a composite estimate of its basis limit in a vacuum, with ωB97M-V's solvation energy added: Hartree–Fock in quadruple zeta, MP2's correlation extrapolated from triple and quadruple zeta (both by PySCF), and Psi4's DLPNO-CCSD(T) less its local MP2 in triple zeta, with its normal cut-offs, but for a tight one on pairs and looser ones on triples. The bases are jun-cc-pV(n+d)Z for H, B to F and Al to Cl, cc-pwCVnZ for the d block, and aug-cc-pwCVnZ less its highest diffuse shell for the heavier p block, with core potentials from Cu on. The d block's outer cores and the heavier p block's d shells are correlated, and other cores are frozen. On 14 small reactions of ours, the local approximation was 0.014 eV (0.6% of their mean size) from canonical CCSD(T) on average, and at most 0.04 eV (3%), and bound every complex a little too weakly.", "charges_and_bond_orders": "Charges, Wiberg's bond orders (both in intrinsic atomic orbitals) and frontier levels are ωB97M-V's in SMD. Atoms are numbered by their lines in that point's own structure, and angles are in degrees.", "free_energies": "A free energy adds to each method's energy the zero-point and thermal terms of a rigid rotor and harmonic oscillator, with Grimme's free-rotor entropy for soft modes, at 1 mol/L. Each state is the lowest arrangement that was found for it, with no symmetry number or entropy of conformers, so values are for one bond. Changes of conformer and of hydrogen bonds, the moves of protons away from an intermediate's centre or within the reactants' and products' complexes, and a metal's uptake of water are all taken to be fast.", "barriers_and_rates": "The barrier is the largest rise in free energy along the path, from the separate reactants, their complex, or any intermediate that is reached before that rise's top. B3LYP-D4, with estimated thermal terms, judges which minima off the path are so reached. But where such a minimum seemed deep enough to raise the barrier, and its way in lay within about 30 kJ/mol of that top, ωB97M-V at 25 °C settles it for all methods. Every method's barrier is along the path that is lowest by ωB97M-V, which needn't be its own lowest. Rates are Eyring's, with no tunnelling or recrossing. The continuum is that of pure water at 25 °C at every temperature, which is a rough stand-in for a hot or concentrated bath, and its own entropy is counted in the energy. Bringing molecules together costs a gas's entropy here, so a barrier from the separate reactants probably grows too fast with temperature, by roughly 15 kJ/mol in 100 K, and these rates give no reliable activation energy."}, "known_errors": "These calculations missed their check against measurements, in every method. On 31 measured rates of molecules in water, ωB97M-V's barriers are 13 kJ/mol (17%) off on average, which is over a hundredfold in rate. It orders 49 of 53 clearly different pairs of molecules' rates rightly, but its differences are about as far off as the measured ones are large. Against 19 etch rates of Si, Ge and their compounds, each taken as one site's barrier, it's 27 kJ/mol (30%) off, and orders only 16 of 21 clear pairs rightly, so it doesn't predict selectivities. Its 22 activation energies are 30 kJ/mol (51%) too low on average. No molecule tested an oxidation, fluoride's attack on Si, or any bond of Si or Ge but Si–O, and nothing tested HfO₂, ZrO₂, a low-k film or any III–V compound but AlN. For Si–Si and Si–H bonds, ωB97M-V's barriers are 4 kJ/mol (5%) off on average against five etch rates of silicon, in baths with no oxidant. H₃O⁺ has to stay beside the bond, and one of its own few waters attacks, so its barrier is probably higher than in a bath. Water's own path also runs in such a bath, so a barrier above water's doesn't mean that this etchant slows the step. In our own tests, three new searches in place of the one, with an earlier and less thorough way of following them up, moved 102 barriers by 4 kJ/mol (6%) on average, 13 of them by over 10, and by at most 26. Converging and vibrating the structures again in a triple-zeta basis on every atom moved 21 smaller cases' barriers by 1.2 kJ/mol (1.4%) on average, and by at most 4. The forces leave out the grid's response. Adding it, on a finer grid, moved 34 structures' free energies by 0.3 kJ/mol on average (0.4% of a typical barrier), and by at most 3.", "separate_reactants": {"about": "The zero of every level is the cluster alone at 1 mol/L, and the etchant together with its waters at 1 mol/L, each in the continuum.", "cluster": {"centre": "Si2", "centre's_charge": -0.2, "centre's_neighbours": [{"atoms": "Si2–Si5", "group": "SiH₃, which leaves", "length_ang": 2.345, "bond_order": 0.99, "charge": 0.43}, {"atoms": "Si2–Si1", "group": "SiH₃", "length_ang": 2.344, "bond_order": 0.99, "charge": 0.43, "angle_from_the_leaving_atom": 109}, {"atoms": "Si2–Si3", "group": "SiH₃", "length_ang": 2.345, "bond_order": 0.99, "charge": 0.43, "angle_from_the_leaving_atom": 109}, {"atoms": "Si2–Si4", "group": "SiH₃", "length_ang": 2.344, "bond_order": 0.99, "charge": 0.43, "angle_from_the_leaving_atom": 109}], "highest_filled_eV": -9.749, "lowest_empty_eV": 0.969}, "etchant_with_its_waters": {"molecules": "H₃O⁺ + 3 H₂O", "highest_filled_eV": -12.24, "imaginary_modes_counted_as_real_per_cm": ["30i"]}}, "mechanism": "dissociative: the bond breaks before the new group binds", "lowest_path_found": [{"point": "the reactants' complex", "molecules": "Si₅H₁₂ + H₃O⁺ + 3 H₂O", "free_energy_at_25_C_kJ_per_mol": {"ωB97M-V": 35.8, "PBE0-D3(BJ)": 31.9, "r²SCAN-D4": 36.8, "LC-ωPBE-D3(BJ)": 33.7, "ωB97M-V in C-PCM": 46.7}, "energy_without_thermal_terms_by_ωB97M-V_kJ_per_mol": -21.7, "centre": "Si2", "centre's_charge": -0.2, "centre's_neighbours": [{"atoms": "Si2–Si5", "group": "SiH₃, which leaves", "length_ang": 2.346, "bond_order": 0.99, "charge": 0.43}, {"atoms": "Si2–Si1", "group": "SiH₃", "length_ang": 2.346, "bond_order": 0.99, "charge": 0.42, "angle_from_the_leaving_atom": 108}, {"atoms": "Si2–Si3", "group": "SiH₃", "length_ang": 2.346, "bond_order": 0.99, "charge": 0.42, "angle_from_the_leaving_atom": 109}, {"atoms": "Si2–Si4", "group": "SiH₃", "length_ang": 2.345, "bond_order": 0.99, "charge": 0.43, "angle_from_the_leaving_atom": 109}]}, {"point": "saddle 1", "what": "Between the two ends of its descents, Si2–Si5 breaks, H23 moves from O7 to O6 and H24 moves from O6 to Si5.", "unstable_mode_per_cm": "1161i", "that_mode_mostly_changes": ["O6–H24", "Si5–H24"], "free_energy_at_25_C_kJ_per_mol": {"ωB97M-V": 212.4, "PBE0-D3(BJ)": 208.3, "r²SCAN-D4": 202.2, "LC-ωPBE-D3(BJ)": 216.9, "ωB97M-V in C-PCM": 207.9}, "energy_without_thermal_terms_by_ωB97M-V_kJ_per_mol": 164.1, "centre": "Si2", "centre's_charge": -0.04, "centre's_neighbours": [{"atoms": "Si2–Si5", "group": "SiH₃, which leaves", "length_ang": 2.581, "bond_order": 0.49, "charge": 0.6}, {"atoms": "Si2–Si1", "group": "SiH₃", "length_ang": 2.355, "bond_order": 0.96, "charge": 0.47, "angle_from_the_leaving_atom": 117}, {"atoms": "Si2–Si3", "group": "SiH₃", "length_ang": 2.35, "bond_order": 0.98, "charge": 0.46, "angle_from_the_leaving_atom": 109}, {"atoms": "Si2–Si4", "group": "SiH₃", "length_ang": 2.364, "bond_order": 0.93, "charge": 0.45, "angle_from_the_leaving_atom": 87}, {"atoms": "Si2–H24", "group": "H", "length_ang": 1.781, "bond_order": 0.39, "charge": 0.14, "angle_from_the_leaving_atom": 44}], "other_changing_bonds": [{"atoms": "Si5–H24", "length_ang": 1.795, "bond_order": 0.37}, {"atoms": "O6–H24", "length_ang": 1.504, "bond_order": 0.19}]}, {"point": "intermediate 1", "what": "an intermediate with the bond broken and nothing in its place", "molecules": "Si₄H₉⁺ + SiH₄ + 4 H₂O", "free_energy_at_25_C_kJ_per_mol": {"ωB97M-V": 165.3, "PBE0-D3(BJ)": 187.2, "r²SCAN-D4": 180.7, "LC-ωPBE-D3(BJ)": 184.5, "ωB97M-V in C-PCM": 159.5}, "energy_without_thermal_terms_by_ωB97M-V_kJ_per_mol": 107.7, "centre": "Si2", "centre's_charge": 0.17, "centre's_neighbours": [{"atoms": "Si2–Si5", "group": "SiH₄, which leaves", "length_ang": 2.975, "bond_order": 0.18, "charge": 0.8}, {"atoms": "Si2–Si1", "group": "SiH₃", "length_ang": 2.358, "bond_order": 0.97, "charge": 0.44, "angle_from_the_leaving_atom": 91}, {"atoms": "Si2–Si3", "group": "SiH₃", "length_ang": 2.361, "bond_order": 0.96, "charge": 0.48, "angle_from_the_leaving_atom": 117}, {"atoms": "Si2–Si4", "group": "SiH₃", "length_ang": 2.357, "bond_order": 0.97, "charge": 0.47, "angle_from_the_leaving_atom": 93}]}, {"point": "saddle 2", "what": "Between the two ends of its descents, Si2–O6 forms and H28 moves from O6 to O8.", "unstable_mode_per_cm": "124i", "that_mode_mostly_changes": ["Si2–O6"], "free_energy_at_25_C_kJ_per_mol": {"ωB97M-V": 175.9, "PBE0-D3(BJ)": 198.3, "r²SCAN-D4": 190.6, "LC-ωPBE-D3(BJ)": 196.2, "ωB97M-V in C-PCM": 173.2}, "energy_without_thermal_terms_by_ωB97M-V_kJ_per_mol": 123.6, "centre": "Si2", "centre's_charge": 0.27, "centre's_neighbours": [{"atoms": "Si2–Si5", "group": "SiH₄, which leaves", "length_ang": 3.107, "bond_order": 0.14, "charge": 0.78}, {"atoms": "Si2–Si1", "group": "SiH₃", "length_ang": 2.374, "bond_order": 0.95, "charge": 0.38, "angle_from_the_leaving_atom": 88}, {"atoms": "Si2–Si3", "group": "SiH₃", "length_ang": 2.348, "bond_order": 0.98, "charge": 0.46, "angle_from_the_leaving_atom": 100}, {"atoms": "Si2–Si4", "group": "SiH₃", "length_ang": 2.346, "bond_order": 0.98, "charge": 0.46, "angle_from_the_leaving_atom": 124}, {"atoms": "Si2–O6", "group": "OH₂", "length_ang": 2.421, "bond_order": 0.15, "charge": -0.78, "hydrogen_bonds_accepted": 0, "angle_from_the_leaving_atom": 67}], "other_imaginary_modes_counted_as_real_per_cm": ["98i"]}, {"point": "the products' complex", "molecules": "Si₄H₁₀O + SiH₄ + H₃O⁺ + 2 H₂O", "free_energy_at_25_C_kJ_per_mol": {"ωB97M-V": 7.7, "PBE0-D3(BJ)": 24.2, "r²SCAN-D4": 14.3, "LC-ωPBE-D3(BJ)": 18.1, "ωB97M-V in C-PCM": 12.1}, "energy_without_thermal_terms_by_ωB97M-V_kJ_per_mol": -45.6, "centre": "Si2", "centre's_charge": 0.48, "centre's_neighbours": [{"atoms": "Si2–Si5", "group": "SiH₄, which leaves", "length_ang": 4.258, "bond_order": 0, "charge": 0.57}, {"atoms": "Si2–Si1", "group": "SiH₃", "length_ang": 2.355, "bond_order": 0.96, "charge": 0.37}, {"atoms": "Si2–Si3", "group": "SiH₃", "length_ang": 2.348, "bond_order": 0.98, "charge": 0.39}, {"atoms": "Si2–Si4", "group": "SiH₃", "length_ang": 2.356, "bond_order": 0.96, "charge": 0.36}, {"atoms": "Si2–O8", "group": "OH", "length_ang": 1.686, "bond_order": 0.71, "charge": -0.84, "hydrogen_bonds_accepted": 1}]}], "barrier": {"at_25_C_kJ_per_mol": {"ωB97M-V": 212.4, "PBE0-D3(BJ)": 208.3, "r²SCAN-D4": 202.2, "LC-ωPBE-D3(BJ)": 216.9, "ωB97M-V in C-PCM": 207.9}, "range_over_the_methods_kJ_per_mol": 14.7, "that_range_as_percent_of_ωB97M-V's_barrier": 7, "by_ωB97M-V_it_runs": "from the separate reactants to saddle 1", "its_parts_by_ωB97M-V_kJ_per_mol": {"energy_in_a_vacuum": 116.0, "the_continuum": 48.1, "zero_point_energy": -4.4, "thermal_enthalpy": 0.0, "minus_T_times_entropy": 52.7}, "the_same_rise_by_the_structures'_B3LYP-D4_kJ_per_mol": 211.5}, "rates": [{"celsius": 25, "barrier_by_ωB97M-V_kJ_per_mol": 212.4, "log10_of_the_rate_per_second_with_1_mol_per_L_of_etchant": {"ωB97M-V": -24.4, "PBE0-D3(BJ)": -23.7, "r²SCAN-D4": -22.6, "LC-ωPBE-D3(BJ)": -25.2, "ωB97M-V in C-PCM": -23.6}, "log10_of_the_dilute_rate_constant_from_the_separate_reactants_by_ωB97M-V_L_per_mol_s": -24.4}, {"celsius": 80, "barrier_by_ωB97M-V_kJ_per_mol": 221.8, "log10_of_the_rate_per_second_with_1_mol_per_L_of_etchant": {"ωB97M-V": -19.9, "PBE0-D3(BJ)": -19.3, "r²SCAN-D4": -18.4, "LC-ωPBE-D3(BJ)": -20.6, "ωB97M-V in C-PCM": -19.3}}, {"celsius": 160, "barrier_by_ωB97M-V_kJ_per_mol": 235.2, "log10_of_the_rate_per_second_with_1_mol_per_L_of_etchant": {"ωB97M-V": -15.4, "PBE0-D3(BJ)": -14.9, "r²SCAN-D4": -14.2, "LC-ωPBE-D3(BJ)": -15.9, "ωB97M-V in C-PCM": -14.9}}], "another_path": {"mechanism": "direct: no adduct of the new group was found to lie on the path", "points": ["the reactants' complex", {"point": "saddle 3", "what": "Between the two ends of its descents, Si2–O6 forms, Si2–Si5 breaks, H24 moves from O6 to O8 and H29 moves from O9 to Si5.", "unstable_mode_per_cm": "208i", "that_mode_mostly_changes": ["Si5–H29"], "free_energy_at_25_C_kJ_per_mol": {"ωB97M-V": 215.9, "PBE0-D3(BJ)": 215.6, "r²SCAN-D4": 215.6, "LC-ωPBE-D3(BJ)": 227.2, "ωB97M-V in C-PCM": 233.5}, "energy_without_thermal_terms_by_ωB97M-V_kJ_per_mol": 148.7, "centre": "Si2", "centre's_charge": 0.31, "centre's_neighbours": [{"atoms": "Si2–Si5", "group": "SiH₃, which leaves", "length_ang": 3.231, "bond_order": 0.17, "charge": -0.14}, {"atoms": "Si2–Si1", "group": "SiH₃", "length_ang": 2.345, "bond_order": 0.98, "charge": 0.41, "angle_from_the_leaving_atom": 78}, {"atoms": "Si2–Si3", "group": "SiH₃", "length_ang": 2.344, "bond_order": 0.98, "charge": 0.42, "angle_from_the_leaving_atom": 78}, {"atoms": "Si2–Si4", "group": "SiH₃", "length_ang": 2.36, "bond_order": 0.98, "charge": 0.42, "angle_from_the_leaving_atom": 88}, {"atoms": "Si2–O6", "group": "OH₂", "length_ang": 1.852, "bond_order": 0.49, "charge": -0.69, "hydrogen_bonds_accepted": 0, "angle_from_the_leaving_atom": 171}], "other_changing_bonds": [{"atoms": "Si5–H29", "length_ang": 2.152, "bond_order": 0.24}, {"atoms": "O6–H24", "length_ang": 1.064, "bond_order": 0.58}, {"atoms": "O8–H24", "length_ang": 1.435, "bond_order": 0.24}, {"atoms": "O9–H29", "length_ang": 1.064, "bond_order": 0.6}]}, "the products' complex"], "barrier_at_25_C_kJ_per_mol": {"ωB97M-V": 215.9, "PBE0-D3(BJ)": 215.6, "r²SCAN-D4": 215.6, "LC-ωPBE-D3(BJ)": 227.2, "ωB97M-V in C-PCM": 233.5}}, "net_reaction": {"about": "That bond's reaction with the neutral reagent, between separate molecules in the continuum with no explicit water, each at 1 mol/L but for water, which is pure. Against eight measured equilibria, ωB97M-V's net reactions are 28 kJ/mol (109%) too favourable for the four in which HF replaces a borate's OH, and 6 (47%) off on average for the rest.", "smiles": "O + [SiH3][Si]([SiH3])([SiH3])[SiH3] >> O[Si]([SiH3])([SiH3])[SiH3] + [SiH4]", "free_energy_at_25_C_kJ_per_mol": {"ωB97M-V": -47.2, "PBE0-D3(BJ)": -25.9, "r²SCAN-D4": -39.5, "LC-ωPBE-D3(BJ)": -32.0, "CCSD(T)": -39.0, "ωB97M-V in C-PCM": -51.3}, "energy_without_thermal_terms_by_ωB97M-V_kJ_per_mol": -28.8}, "other_saddles_or_held_points": {"about": "These are the structures' own B3LYP-D4 energies, with no thermal terms, above the reactants' complex. None is on the paths above.", "list": [{"between": ["the reactants' complex", "a side reaction's product"], "is_a_saddle": true, "energy_kJ_per_mol": 176.0, "changing_bonds_ang": ["Si–Si 2.59", "Si–H 1.78", "Si–O 3.07", "O–H 1.50"]}]}, "starts_in_the_search": 9192, "series": ["Si–SiH₃, with H or SiH₃ on the centre, in which what changes is the number of SiH₃ groups on the centre", "Si–SiH₃, with OH or SiH₃ on the centre, in which what changes is the number of SiH₃ groups on the centre", "Si–SiH₃, with F or SiH₃ on the centre, in which what changes is the number of SiH₃ groups on the centre", "Si–SiH₃, with SiH₃ or OSiH₃ on the centre, in which what changes is the number of OSiH₃ groups on the centre", "Si(SiH₃)₃–SiH₃ with each etchant"], "structures_ang": {"the separate cluster": ["Si -1.645 -0.179 1.660", "Si 0.002 0.001 0.002", "Si -0.176 2.089 -1.051", "Si 2.125 -0.210 0.975", "Si -0.302 -1.699 -1.583", "H -1.563 -1.501 2.335", "H -2.999 -0.040 1.061", "H -1.471 0.885 2.684", "H 0.858 2.225 -2.111", "H 0.011 3.185 -0.065", "H -1.516 2.241 -1.677", "H 2.344 0.861 1.983", "H 2.256 -1.527 1.652", "H 3.184 -0.105 -0.063", "H -1.643 -1.584 -2.216", "H 0.732 -1.605 -2.648", "H -0.197 -3.035 -0.939"], "the reactants' complex": ["Si -1.300 1.611 1.488", "Si -0.213 1.841 -0.577", "Si -0.040 -0.214 -1.696", "Si 1.943 2.703 -0.250", "Si -1.449 3.329 -1.905", "O 0.989 -4.023 -0.852", "O 0.306 -2.912 1.370", "O -2.134 -2.102 1.219", "O 1.921 -0.979 1.910", "H -0.577 0.669 2.381", "H -1.369 2.934 2.164", "H -2.685 1.110 1.291", "H 0.246 0.012 -3.138", "H 1.059 -1.034 -1.124", "H -1.309 -0.982 -1.585", "H 2.766 1.730 0.519", "H 1.894 3.982 0.506", "H 2.610 2.949 -1.556", "H -2.808 2.785 -2.171", "H -0.766 3.547 -3.208", "H -1.594 4.641 -1.222", "H 0.589 -3.341 0.486", "H -2.363 -1.741 0.347", "H 1.470 -3.400 -1.422", "H 0.924 -2.120 1.563", "H 1.598 -4.769 -0.723", "H -2.757 -2.833 1.360", "H -0.658 -2.581 1.282", "H 2.229 -0.521 1.110", "H 1.479 -0.290 2.433"], "saddle 1": ["Si -0.259 2.909 1.006", "Si 1.241 1.098 0.885", "Si 1.209 -0.417 2.682", "Si 3.417 1.863 0.361", "Si 1.305 -0.213 -1.337", "O -1.381 -0.058 0.213", "O -2.831 0.239 -2.015", "O -2.570 -2.472 -2.290", "O -1.448 -2.779 0.275", "H -0.846 3.124 -0.339", "H -1.320 2.616 1.998", "H 0.506 4.111 1.421", "H 1.840 0.261 3.841", "H -0.189 -0.786 3.003", "H 1.988 -1.624 2.313", "H 3.322 2.930 -0.662", "H 4.276 0.755 -0.119", "H 3.943 2.411 1.636", "H 1.879 0.887 -2.139", "H 2.302 -1.192 -0.859", "H 0.169 -0.858 -2.024", "H -1.441 -1.042 0.322", "H -1.919 0.146 -0.605", "H 0.063 0.211 -0.113", "H -2.346 0.681 -2.729", "H -2.792 -0.727 -2.231", "H -3.390 -2.983 -2.370", "H -2.217 -2.688 -1.399", "H -0.562 -3.176 0.302", "H -1.950 -3.230 0.973"], "intermediate 1": ["Si 3.595 1.236 0.908", "Si 1.274 0.876 1.107", "Si 0.639 -0.516 2.906", "Si -0.138 2.664 0.501", "Si 1.176 -0.335 -1.608", "O -1.727 -0.099 0.670", "O -3.052 0.335 -1.672", "O -2.313 -2.138 -2.655", "O -0.596 -2.256 -0.510", "H 4.038 1.752 2.226", "H 4.262 -0.054 0.605", "H 3.871 2.228 -0.158", "H 1.719 -0.438 3.919", "H -0.637 -0.024 3.474", "H 0.505 -1.904 2.407", "H -1.221 2.794 1.500", "H -0.670 2.403 -0.857", "H 0.693 3.894 0.484", "H -0.168 -0.163 -2.167", "H 2.055 0.821 -1.883", "H 1.873 -1.621 -1.753", "H -2.249 0.134 -0.141", "H -2.353 -0.043 1.406", "H 0.956 -0.256 -0.034", "H -2.596 1.009 -2.199", "H -2.831 -0.525 -2.107", "H -1.707 -2.350 -1.905", "H -3.025 -2.792 -2.600", "H -1.074 -1.636 0.092", "H -0.299 -2.995 0.042"], "saddle 2": ["Si 1.956 0.814 2.362", "Si 0.928 0.570 0.236", "Si 1.072 2.620 -0.900", "Si 1.690 -1.456 -0.668", "Si -1.821 0.945 1.635", "O -0.959 0.256 -1.248", "O -0.398 0.423 -3.918", "O -2.058 -2.154 -0.688", "O -1.337 -1.996 1.965", "H 3.398 1.108 2.145", "H 1.333 1.931 3.120", "H 1.821 -0.437 3.153", "H 1.053 2.402 -2.365", "H 2.353 3.250 -0.492", "H -0.064 3.478 -0.488", "H 3.147 -1.511 -0.384", "H 1.444 -1.527 -2.126", "H 1.008 -2.569 0.033", "H -1.619 0.786 3.085", "H -2.942 0.199 1.049", "H -1.744 2.352 1.201", "H -0.751 0.309 -2.215", "H -1.903 -2.419 2.630", "H -1.610 -2.890 -1.132", "H -0.529 0.293 1.056", "H -0.316 -0.453 -4.327", "H -1.799 -2.227 0.261", "H -1.389 -0.632 -1.120", "H 0.475 0.830 -4.037", "H -0.438 -2.294 2.178"], "the products' complex": ["Si -0.874 3.173 -1.237", "Si -0.978 1.308 0.196", "Si -0.796 1.982 2.438", "Si -3.004 0.163 -0.170", "Si -0.261 -2.798 1.070", "O 2.676 -0.032 0.802", "O 0.851 -1.077 -2.328", "O 0.339 0.296 -0.095", "O 3.349 -1.363 -1.191", "H -2.016 4.084 -0.960", "H 0.396 3.921 -1.037", "H -0.945 2.742 -2.660", "H -0.867 0.810 3.350", "H -1.917 2.906 2.751", "H 0.491 2.690 2.671", "H -3.270 -0.855 0.879", "H -4.113 1.155 -0.161", "H -2.982 -0.514 -1.494", "H -0.620 -1.777 2.082", "H 1.198 -2.763 0.813", "H -0.997 -2.541 -0.191", "H -0.632 -4.142 1.580", "H 3.034 -0.639 0.000", "H 2.673 -0.572 1.613", "H 0.802 -0.608 -3.177", "H 0.294 -1.866 -2.438", "H 0.428 -0.175 -0.967", "H 1.693 0.158 0.546", "H 2.496 -1.372 -1.691", "H 3.551 -2.293 -0.996"], "saddle 3": ["Si -2.089 0.368 -0.176", "Si -0.031 0.773 0.870", "Si 2.111 -0.049 0.387", "Si 0.099 3.007 1.620", "Si 0.486 1.886 -2.118", "O -0.279 -0.116 2.476", "O -0.183 -2.962 -0.718", "O -0.462 -2.571 2.070", "O 0.203 -1.250 -2.599", "H -3.086 0.061 0.892", "H -2.059 -0.769 -1.124", "H -2.533 1.597 -0.879", "H 2.925 1.061 -0.166", "H 2.113 -1.191 -0.555", "H 2.736 -0.492 1.666", "H -0.149 3.007 3.089", "H -0.931 3.849 0.965", "H 1.447 3.573 1.367", "H 1.780 2.104 -2.866", "H 0.539 3.060 -1.173", "H -0.538 2.392 -3.105", "H -0.977 -3.467 -0.965", "H -0.961 0.201 3.097", "H -0.384 -1.169 2.368", "H 0.057 -1.923 -1.826", "H 0.546 -3.605 -0.766", "H -0.389 -2.731 1.099", "H -1.329 -2.923 2.329", "H 0.280 -0.253 -2.237", "H 1.055 -1.468 -3.025"]}, "run_times": ["search by a learned potential (OrbMol-v2) plus a model of solvation (30 atoms): 705 s on 32 vCPUs (Intel Xeon).", "convergence of saddles, with the descents to their ends, by B3LYP-D4 in C-PCM water, in PySCF, 4 runs (30 atoms): 846 to 1,850 s each on 8 vCPUs (AMD EPYC, Intel Xeon).", "relaxation of the lowest candidates by B3LYP-D4 in C-PCM water, in PySCF, 4 runs (17 to 30 atoms): 21 to 762 s each on 8 vCPUs (AMD EPYC, Intel Xeon).", "vibrations by B3LYP-D4 in C-PCM water, in PySCF, 6 runs (30 atoms): 675 to 998 s each on 32 vCPUs (AMD EPYC, Intel Xeon).", "search by a learned potential (OrbMol-v2) plus a model of solvation, 3 runs (13 to 17 atoms): 20 to 310 s each on 16 vCPUs (AMD EPYC).", "vibrations by B3LYP-D4 in C-PCM water, in PySCF, 2 runs (15 to 17 atoms): 125 to 277 s each on 16 vCPUs (AMD EPYC).", "relaxation of the lowest candidates by B3LYP-D4 in C-PCM water, in PySCF, 4 runs (3 to 15 atoms): 15 to 107 s each on 4 vCPUs (AMD EPYC).", "vibrations by B3LYP-D4 in C-PCM water, in PySCF, 3 runs (3 to 13 atoms): 7 to 149 s each on 4 vCPUs (AMD EPYC, Intel Xeon).", "search by a learned potential (OrbMol-v2) plus a model of solvation, 2 runs (3 to 5 atoms): 10 to 16 s each on 4 vCPUs (AMD EPYC).", "def2-TZVPD single points in PySCF, in four functionals in SMD water, and in ωB97M-V also in C-PCM and a vacuum, 11 runs (3 to 30 atoms): 18 to 1,094 s each on 4 vCPUs (AMD EPYC, Intel Xeon)."]}